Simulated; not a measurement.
{"formula": "Sc6GaAs2", "space_group": "P-62m", "property": "plasma frequency and Fermi velocity", "method": {"name": "r²SCAN", "program": "The DFT code and BoltzTraP2 26.3.1", "known_error": "In our tests on 28 metals, its plasma frequencies missed the measured ones by 13% in the median and were mostly too high, most of all in the magnets Fe and FeSn, at 1.7 and 2.6 times the measured."}, "notes": ["BoltzTraP2 interpolated the bands from 252 irreducible k-points. The sums over the Fermi surface are at 300 K, without spin–orbit coupling. The plasma frequency is Drude's, unscreened. All electrons are taken to have one mean free path λ, which isn't calculated. Correlations that make electrons heavier are left out.", "These are the figures of the magnetic order that is given, and can change much with that order.", "The remaining notes are on the crystal's structure and ground state.", "r²SCAN can give a metal moments that are too large, or that the real one lacks, and can choose the wrong order."], "values": {"plasma_frequency_eV": 1.76, "rms_fermi_velocity_1e5_m_per_s": 2.22, "resistivity_times_mean_free_path_1e-16_ohm_m2": 39.3, "lowest_plasma_frequency_eV": 1.43, "highest_plasma_frequency_eV": 2.27, "resistivity_times_mean_free_path_along_best_axis_1e-16_ohm_m2": 26.7, "resistivity_times_mean_free_path_along_worst_axis_1e-16_ohm_m2": 51.6, "spin_polarisation_of_current_percent": -16}, "structure": {"cell": {"a": 7.283, "c": 4.045}, "sites": [["Sc", "3f", 0.4126, 0, 0], ["Sc", "3g", 0.7493, 0, 0.5], ["Ga", "1a", 0, 0, 0], ["As", "2d", "1/3", "2/3", 0.5]], "relaxed_in": "r²SCAN", "starting_structure": "a calculated one from the Alexandria database"}, "ground_state": {"method": "r²SCAN", "program": "dft", "energy_above_hull_meV_per_atom": 21, "magnetic_order": "ferromagnetic"}, "notes_on_the_results": {"notes": ["The plasma frequency is 1.43 eV in the ab plane and 2.27 along c, with a root mean square of 1.76.", "The resistivity times λ is 51.6 × 10⁻¹⁶ Ω m² in the ab plane and 26.7 along c, with a harmonic mean of 39.3.", "The mean plasma frequency is 1.14 eV for the majority spin and 1.34 eV for the minority spin, which add in squares. In these sums the two spins have 0.11 and 0.39 states per eV and atom, with root-mean-square velocities of 3.12 and 1.90 × 10⁵ m/s. With one relaxation time, the current's spin polarisation is 16%, in favour of the minority spin."]}, "run_times": {"this_property": ["r²SCAN single point with band energies, 5 runs (9 atoms, 576 k-points, spin-polarised): from 20 s (bands at 56 k-points) to 47 s (bands at 320 k-points) on 16 vCPUs (AMD EPYC), summing to 2.9 min.", "BoltzTraP2, band interpolation and Boltzmann transport, 3 runs (9 atoms): from 4 s (10 bands, 56 irreducible k-points) to 5 s (10 bands, 252 irreducible k-points) on 4 vCPUs (AMD EPYC), summing to 13 s.", "Together these used 47 vCPU-minutes."]}}